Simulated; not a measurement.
{"property": "XPS core-level shifts at a defect", "host": "wurtzite GaN", "formula": "GaN", "space_group": "P6_3mc", "defect": "F on a site of N", "symbol": "F_N(+2)", "charge": 2, "series": ["Core-level shifts of the host's atoms around a guest on a site of N in wurtzite GaN"], "method": "Every value is calculated by DFT, and not measured, in the plane-wave PAW program VASP 6.6.1. The cell has 156 sites, on a lattice from r²SCAN in our DFT code, with one mean-value k-point, a cutoff of 410 eV, a finer grid for the density than usual and the PAW files F, Ga_d_GW and N. The start is the lowest state of this charge in an earlier search of many sites, shapes and spins, in r²SCAN and HSE06. Its relaxation is in the meta-GGA r²SCAN, as a closed shell. That state's bonds, charges and core levels are used to choose at most three atoms, within 5.5 Å of the defect. On that structure, r²SCAN, the screened hybrid HSE06 and the GGA PBEsol give each one's binding energy as the difference of two total energies (ΔSCF), without and with a whole core hole. Its electron leaves the cell, the valence electrons relax, and the atoms and the other core electrons are held. The hole has no spin, and there is no spin–orbit coupling. Such an energy holds a constant of the PAW file, so only its shift is given, from a reference in the same supercell. Our own code aligns each cell with the perfect one by its far atoms' core levels, and takes out the potential of a charged defect's images, as Kumagai and Oba's point charges (Phys. Rev. B 89, 195205) in the crystal's calculated static permittivity. Bader charges are from critic2, with the smooth valence density summed in the whole density's basins, so they can differ from all-electron ones. The warm-ups start from neutral atoms' density, which in a charged cell draws a harmless warning from VASP's mixer (BRMIX).", "definitions": "A positive shift is to a higher binding energy. It's that between two peaks of one sample, with one Fermi level, in the limit of few defects. A defect that moves the Fermi level also moves all the peaks together, which isn't counted. A charged defect's own potential is counted, with no screening by free carriers or by a nearby defect of the other sign. The initial-state part is from the Kohn–Sham core level in the ground state, and the screening part is the rest, which is negative where the electrons screen the hole better than at the reference. The final state is the one that an SCF with a closed shell reached, and there are no satellites, widths or intensities. Few atoms lie beside a dilute defect, so a shift doesn't show that its peak could be seen. A small v is a vacancy.", "lab_check": "This method missed its lab check, whose mark was a mean miss of 25%. On 36 shifts of a host's atom with one or two known bonds changed, r²SCAN's mean miss was 0.63 eV, or 56% of the measured shifts' mean size (59% in HSE06 and 52% in PBEsol). Of the 34 that were measured at 0.3 eV or more, it gave 33 the right sign and 1 almost no shift, but it gave the smaller shift of Si–H in silicon the wrong sign. All are lines of O, C, Si, Ge or As, so no metal's line was checked, and none was measured at a lone defect in a bulk crystal. They are of the same bond at a surface, at an interface or in a film, where its strain, screening and charge differ. Our shift was too large in 13 of the 14 where our defect was charged (mostly O–H), and too small in 15 of the 22 where it was neutral. On 6 shifts between two forms of a guest, mostly in heavily doped or implanted samples, r²SCAN's mean miss was 2.55 eV (89%), with every sign right. Most of that miss is from two shifts in SiO₂ between forms of opposite charge, which it made about 2.5 times too large.", "known_error": "In our tests in r²SCAN, a cell about twice as large moved 35 shifts at 16 charged defects by a mean 0.02 eV (1.5% of their mean size) and at most 0.08, and 12 shifts at 6 neutral ones by a mean 0.04 eV (6%) and at most 0.15, at a deep defect in silicon. A cutoff of 600 eV with harder PAW files for the light elements moved 20 shifts by a mean 0.01 eV (0.7%). Like atoms' core levels in the perfect cells differ by up to 0.04 eV, and mostly by under 0.01, so a shift of under 0.1 eV means little. Searching 61 defects again, with three times the random moves, found a lower state at 7 of their 183 stable charges (4%).", "notes": ["F's own line isn't given, as this defect is the reference for F's other forms in this crystal."], "lines": [{"line": "Ga 2p", "atom": "Ga4", "which": "the Ga whose bonds the defect changes most, or one of several such, which is on or near a site of its own, 2.2 Å from the nearest part of the defect", "neighbours_in_r²SCAN": "3 N at 1.88 to 1.89 Å and 1 F at 2.20 Å", "Bader_charge_in_r²SCAN_e": 1.62, "against": "the line of Ga in the perfect crystal", "shift_eV": {"r²SCAN": 1.6, "HSE06": 1.64, "PBEsol": 1.52}, "agreement_between_methods": "The three methods agree on the sign. They span 0.12 eV, or 8% of their mean size.", "parts_in_r²SCAN_eV": {"initial_state": 1.55, "screening": 0.05}, "alignment_and_images_included_in_r²SCAN_eV": 0.64, "reference_sites_in_r²SCAN": [{"neighbours": "4 N at 1.95 Å", "Bader_charge_e": 1.61}]}, {"line": "N 1s", "atom": "N8", "which": "of the N at and around the defect, the one with the largest initial-state shift, which is on or near a site of its own, 3.2 Å from the nearest part of the defect", "neighbours_in_r²SCAN": "4 Ga at 1.89 to 1.97 Å", "Bader_charge_in_r²SCAN_e": -1.6, "against": "the line of N in the perfect crystal", "shift_eV": {"r²SCAN": 0.96, "HSE06": 0.98, "PBEsol": 0.93}, "agreement_between_methods": "The three methods agree on the sign. They span 0.05 eV, or 5% of their mean size.", "parts_in_r²SCAN_eV": {"initial_state": 0.96, "screening": 0.0}, "alignment_and_images_included_in_r²SCAN_eV": 0.62, "reference_sites_in_r²SCAN": [{"neighbours": "4 Ga at 1.95 Å", "Bader_charge_e": -1.61}]}], "structure_in_r²SCAN": {"shape": "One F lies on a 4-fold site of N, with 4 Ga at 2.19 to 2.28 Å.", "largest_force_eV_per_Å": 0.02, "triplet_above_the_closed_shell_at_this_structure_and_k_point_eV": 2.99, "nearest_and_most_shifted_atoms": {"columns": "atom, x, y and z (Å from the defect's middle), Bader charge (e), and initial-state shift (eV; Ga 2p and N 1s) from its own site in the perfect crystal, or for one of the defect's own atoms from its reference", "rows": ["F1 0.000 0.000 0.000 -0.83 –", "Ga2 1.798 -1.038 0.700 +1.62 +1.55", "Ga3 -1.803 -1.037 0.698 +1.62 +1.55", "Ga4 -0.003 2.081 0.699 +1.62 +1.55", "Ga5 -0.002 0.000 -2.284 +1.61 +1.54", "N6 -1.592 -0.917 2.575 -1.60 +0.96", "N7 1.592 -0.918 2.577 -1.60 +0.96", "N8 0.000 1.841 2.576 -1.60 +0.96", "N9 3.185 0.012 -0.026 -1.60 +0.94", "N10 1.601 2.754 -0.027 -1.60 +0.95", "N11 1.584 -2.764 -0.027 -1.60 +0.95", "N12 -1.588 -2.763 -0.028 -1.60 +0.95", "N13 -1.605 2.755 -0.028 -1.60 +0.95", "N14 -3.190 0.012 -0.028 -1.60 +0.95", "N15 1.606 -0.925 -2.609 -1.60 +0.95", "N16 -0.001 1.856 -2.610 -1.60 +0.95", "N17 -1.608 -0.926 -2.610 -1.60 +0.95"]}, "primitive_cell_Å": ["3.1839 0.0000 0.0000", "-1.5920 2.7574 0.0000", "0.0000 0.0000 5.1846"], "supercell_matrix": [[3, -1, 1], [-2, -3, 2], [1, -2, -2]], "nearest_image_Å": 12.6}, "run_times": ["r²SCAN relaxation in VASP, with core levels and a triplet's single point (156 atoms): 1,129 s on 16 vCPUs (AMD EPYC).", "r²SCAN relaxation of the perfect cell in VASP, with core levels (156 atoms): 701 s on 16 vCPUs (AMD EPYC).", "r²SCAN single point in VASP, and its Bader charges in critic2, 2 runs (156 atoms): 605 to 791 s each on 16 vCPUs (AMD EPYC).", "r²SCAN single points without a core hole and with each, in VASP, from a semilocal warm-up, 3 runs (156 atoms): 970 to 2,208 s each on 16 vCPUs (AMD EPYC).", "HSE06 single point without a core hole, in VASP, from a semilocal warm-up, 2 runs (156 atoms): 3,015 to 3,532 s each on 16 vCPUs (AMD EPYC).", "HSE06 single point with a core hole, in VASP, from a semilocal warm-up, 4 runs (156 atoms): 1,786 to 3,410 s each on 16 vCPUs (AMD EPYC, Intel Xeon).", "PBEsol single points without a core hole and with each, in VASP, from a semilocal warm-up, 3 runs (156 atoms): 486 to 920 s each on 16 vCPUs (AMD EPYC).", "PBEsol single point without a core hole, in VASP, from a semilocal warm-up (156 atoms): 181 s on 16 vCPUs (Intel Xeon)."]}